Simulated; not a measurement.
{"formula": "VMn2CoIr2Ga2", "space_group": "P-4m2", "property": "orbital make-up of the electronic states", "method": {"name": "r²SCAN, with Löwdin's projections of the states", "program": "our DFT code", "known_error": "In our tests on 61 crystals, our DFT code and VASP agreed within 0.05 eV on a centre and 1 point on a share nine times in ten, but another choice of orbitals often changes a share by 10 to 60% of itself, and typically moves a centre by 0.1 eV, or by 0.3 for an early metal's d and 0.7 for a metal's p."}, "notes": ["Our DFT code projects the states on free atoms' orbitals, made orthogonal by Löwdin's method, and our own script averages over energy, so counts and shares are approximate.", "A shell's centre is the mean energy of the middle 80% of its filled states, over all its element's atoms, and its marks are the means around their 10% and 90% points. Its count includes its share of the bonds, so a formally empty shell has one too.", "Energies are from the Fermi level, and states are counted down to −12 eV, or −17 for V 3d, Ga 4s and Ga 4p. A shell may have gaps between its marks, so its centre is a mean and needn't be a level. Weight in a distant band can pull a mark far out, and the centre too.", "Densities of states are of both spins, and are converged to about 5%, except beside narrow peaks and in dips. Those at the Fermi level are averaged over about 0.1 eV, so beside a steep edge they take in its tail.", "The rest of the states lies in shells that aren't named, such as most elements' outer s, or in no orbital, as between the atoms. Most metals' empty p shells aren't projected on, so their neighbours' counts and shares take in part of that weight.", "These states are calculated without spin–orbit coupling, which would split Ir 5d.", "The remaining notes are on the crystal's structure and ground state.", "r²SCAN can give a metal moments that are too large, or that the real one lacks, and can choose the wrong order."], "structure": {"cell": {"a": 4.217, "c": 6.021}, "sites": [["V", "1a", 0, 0, 0], ["Mn", "2g", 0, 0.5, 0.2522], ["Co", "1c", 0.5, 0.5, 0.5], ["Ir", "1b", 0.5, 0.5, 0], ["Ir", "1d", 0, 0, 0.5], ["Ga", "2g", 0, 0.5, 0.734]], "relaxed_in": "r²SCAN", "starting_structure": "a calculated one from the Open Quantum Materials Database"}, "values": {"filled_shells": {"V 3d": {"electrons_per_atom": 3.9, "centre_eV": -1.52, "lower_mark_eV": -4.4, "upper_mark_eV": -0.3}, "Mn 3d": {"electrons_per_atom": 5.6, "centre_eV": -2.39, "lower_mark_eV": -4.5, "upper_mark_eV": -0.7}, "Co 3d": {"electrons_per_atom": 7.9, "centre_eV": -1.71, "lower_mark_eV": -3.8, "upper_mark_eV": -0.6}, "Ir 5d": {"electrons_per_atom": 8.1, "centre_eV": -3.09, "lower_mark_eV": -5.1, "upper_mark_eV": -1.0}, "Ga 4s": {"electrons_per_atom": 1.2, "centre_eV": -7.53, "lower_mark_eV": -9.4, "upper_mark_eV": -2.6}, "Ga 4p": {"electrons_per_atom": 2.6, "centre_eV": -3.85, "lower_mark_eV": -6.4, "upper_mark_eV": -1.0}}, "states_at_the_fermi_level_per_eV_per_atom": 0.44, "mean_states_per_eV_per_atom_in_ranges_from_the_fermi_level": {"−1.5 to 0 eV": 1.16, "−0.3 to 0 eV": 0.57, "0 to 0.3 eV": 0.39, "0 to 1.5 eV": 0.29}, "shares_at_the_fermi_level_percent": {"Ir 5d": 26, "Mn 3d": 20, "V 3d": 20, "Co 3d": 15, "Ga 4p": 9, "Ga 4s": 2, "the rest": 9}, "states_at_the_fermi_level_per_eV_per_atom_of_its_element": {"V 3d": 0.69, "Mn 3d": 0.35, "Co 3d": 0.51, "Ir 5d": 0.45, "Ga 4s": 0.029, "Ga 4p": 0.16}}, "ground_state": {"method": "r²SCAN", "program": "our DFT code", "energy_above_hull_meV_per_atom": 0, "magnetic_order": "ferrimagnetic"}, "notes_on_the_results": {"notes": ["Within 1.5 eV of the Fermi level the density of states, per eV and atom and averaged over about 0.1 eV, is highest (1.78) at the lower end of that range. Within 1.5 eV of the Fermi level it is lowest (0.18) at the upper end of that range."]}, "run_times": {"this_property": ["Our DFT code, r²SCAN single point with density of states (8 atoms, 486 k-points, 2,816-point k-mesh for the density of states, spin-polarised): 61 s on 16 vCPUs (AMD EPYC)."]}}